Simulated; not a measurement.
{"formula": "Mg4ZnO5", "space_group": "C2/m", "property": "elastic stiffness", "method": {"name": "r²SCAN, from the stresses under strains of about 1% with the atoms relaxed, at 0 K", "program": "dft", "known_error": "In our tests of r²SCAN on semiconductors and insulators without moments, the bulk modulus was typically 6% from the measured one (167 crystals), and the shear modulus 4%, mostly too high (57)."}, "notes": ["The constants are the independent ones, in Voigt's notation, with x along a and y in the plane of a and b.", "The first three moduli are a polycrystal's, as Hill's means of Reuss's and Voigt's bounds, and they give the sound speeds and the Debye temperature. The hydrostatic bulk modulus is a single crystal's, in the limit of zero pressure. The minimum conductivity is Cahill's estimate of what vibrations alone would carry in the same solid fully disordered, at high temperature, and isn't the crystal's.", "An elastically stable crystal can still have unstable vibrations.", "The remaining notes are on the crystal's structure and ground state.", "The gap in r²SCAN is typically 20 to 30% too narrow, by our tests."], "structure": {"cell": {"a": 9.89, "b": 2.984, "c": 7.304, "beta": 119.53}, "sites": [["Mg", "4i", 0.2017, 0, 0.7996], ["Mg", "4i", 0.4016, 0, 0.602], ["Zn", "2a", 0, 0, 0], ["O", "2c", 0, 0, 0.5], ["O", "4i", 0.2013, 0, 0.303], ["O", "4i", 0.3974, 0, 0.1022]], "relaxed_in": "r²SCAN", "starting_structure": "a calculated one from the Alexandria database"}, "values": {"bulk_modulus_GPa": 171, "shear_modulus_GPa": 119, "young_modulus_GPa": 291, "poisson_ratio": 0.22, "elastically_stable": true, "elastic_constants_GPa": {"C11": 357, "C12": 67.9, "C13": 88.2, "C22": 346, "C23": 99.4, "C33": 328, "C44": 133, "C55": 120, "C66": 99.6, "C15": 9.2, "C25": 18.4, "C35": -27.2, "C46": 20.3}, "density_g_per_cm3": 4.3, "hydrostatic_bulk_modulus_GPa": 171, "bulk_modulus_bounds_GPa": [171, 171], "shear_modulus_bounds_GPa": [117, 122], "universal_anisotropy_index": 0.24, "bulk_over_shear_modulus": 1.43, "young_moduli_along_x_y_z_GPa": [327, 305, 276], "linear_compressibilities_along_x_y_z_per_TPa": [1.95, 1.95, 1.93], "longitudinal_sound_speed_km_per_s": 8.77, "transverse_sound_speed_km_per_s": 5.27, "mean_sound_speed_km_per_s": 5.83, "debye_temperature_K": 823, "minimum_lattice_thermal_conductivity_W_per_m_K": 2.4}, "ground_state": {"method": "r²SCAN", "program": "dft", "energy_above_hull_meV_per_atom": 18, "magnetic_order": "none"}, "run_times": {"this_property": ["r²SCAN relaxation in a fixed cell for the elastic constants, 5 runs (10 atoms, 200 k-points): from 8 s to 45 s (both of those: 3 steps) on 4 vCPUs, summing to 1.8 min.", "r²SCAN relaxation in a fixed cell for the elastic constants, 3 runs (10 atoms, 200 k-points): from 8 s to 10 s (both of those: 4 steps) on 16 vCPUs (Intel Xeon), summing to 27 s.", "Together these used 14 vCPU-minutes."]}}